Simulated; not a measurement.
{"formula": "LiYF4", "space_group": "I4_1/a", "property": "the gap, split-off energies, and Rashba and valley splittings of an insulator", "method": {"name": "a study of the band edges with spin–orbit coupling, starting from the crystal as relaxed in r²SCAN", "program": "dft", "settings": {"functional": "r2SCAN"}, "run_in": "r²SCAN with spin–orbit coupling", "as_run": ["The DFT code calculated the crystal again in r²SCAN with spin–orbit coupling, self-consistently and with no atom moved."], "in_general": "The DFT code finds the band edges self-consistently with spin–orbit coupling, on the ground state's structure. A Rashba or other linear coefficient is half the slope at which the spins' branches part, from where time reversal joins them. In r²SCAN, split-off energies lie typically 5% under the measurements in Carrier and Wei (arXiv:cond-mat/0403409). One giant Rashba splitting matches Sakano's photoemission (arXiv:1205.3005). The gaps are too narrow. The DFT code gives the levels and spins. Our own scripts take their differences and slopes, and take the crystal field out of a split-off energy by Hopfield's model."}, "notes": ["The DFT code calculated the crystal again in r²SCAN with spin–orbit coupling, self-consistently and with no atom moved.", "The crystal has an inversion, which with time reversal keeps every level twofold, so no band's spins are split."], "values": {"band_gap_with_spin–orbit_coupling_in_r²SCAN_in_eV": 8.92, "split-off_energy_of_the_valence_edge_in_r²SCAN_in_eV": null, "spin_splitting_at_the_valence_edge_in_r²SCAN_in_meV": 0, "linear_coefficient_of_the_valence_edge's_spin_splitting_in_r²SCAN_in_eV_Å": 0, "share_of_Rashba's_pattern_in_the_valence_edge's_spins_in_r²SCAN_in_%": 0, "share_of_the_valence_edge's_spins_on_one_axis_in_r²SCAN_in_%": null, "overall_share_of_the_valence_edge's_spins_on_one_axis_in_r²SCAN_in_%": null, "split-off_energy_of_the_conduction_edge_in_r²SCAN_in_eV": null, "spin_splitting_at_the_conduction_edge_in_r²SCAN_in_meV": 0, "linear_coefficient_of_the_conduction_edge's_spin_splitting_in_r²SCAN_in_eV_Å": 0, "share_of_Rashba's_pattern_in_the_conduction_edge's_spins_in_r²SCAN_in_%": 0, "share_of_the_conduction_edge's_spins_on_one_axis_in_r²SCAN_in_%": null, "overall_share_of_the_conduction_edge's_spins_on_one_axis_in_r²SCAN_in_%": null, "valley_splitting_of_the_valence_edge_in_r²SCAN_in_meV": 0}, "structure": {"origin_choice": 2, "cell": {"a": 5.158, "c": 10.728}, "sites": [["Li", "4a", 0, 0.25, 0.125], ["Y", "4b", 0, 0.25, 0.625], ["F", "16f", 0.1636, 0.0306, 0.7941]], "relaxed_in": "r²SCAN", "starting_structure": "a measured one from the Crystallography Open Database"}, "notes_on_the_results": {"notes": ["Band gap with the coupling: 8.92 eV, indirect, from the zone-boundary point k = (0, 0, 1) to Γ, against 8.92 eV without it. At the conduction edge's k-point the direct gap is only 24 meV wider. Here k is in the reciprocal axes of the conventional cell.", "Without the coupling, the conduction edge at Γ has three levels within 99 meV. With it, the second pair of levels there lies 92 meV higher than the first, and the third 99 meV higher. The closest fit to one threefold level has a split-off energy of under 1 meV. That doesn't count as a value, since unrelated levels can fit so small an energy by chance.", "Without the coupling, the valence edge isn't a threefold level that lies clear of the other bands, so it gets no split-off energy."]}, "run_times": {"this_calculation": ["r²SCAN+SOC single point with band energies (12 atoms, 75 k-points, with a search for the band edges over many further k-points): 58 s on 16 vCPUs (AMD EPYC)."]}}